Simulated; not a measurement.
{"formula": "Ba12V4O19", "space_group": "C2/m", "property": "surface energy and work function", "of": {"face": "(1 1 0)", "terminations": ["Ba2O (out of Ba4O), with 2 O at 1.09 Å beneath it as cut", "2 Ba (out of Ba4O), with O at 0.18 Å beneath it as cut"]}, "method": {"name": "r²SCAN on a slab", "program": "dft", "known_error": "In our r²SCAN tests on four faces of Fe and Ni, work functions were 0.25 to 1.0 eV too low, and Fe's mean surface energy matched measurement; other magnets' are untested."}, "notes": ["The slab was started in the crystal's magnetic order, and no other was tried at the face.", "The surface stress is rough: in our test on one face of a metal, it went from 0.8 to 1.9 N/m with the mesh and the thickness.", "The moments are sizes, for each element's outermost atoms, however deep those lie. Each is within a sphere whose radius is about 0.4 of its atom's shortest bond, so a change in that bond at the face changes the value by that alone.", "The cut shares one plane's atoms unevenly between the two sides, and a face that ends in a whole plane can have very different values.", "The cut breaks 28.5 Ba–O (2.63 to 3.19 Å) bonds per nm², for the two new faces together.", "The slab's two sides differ, so its energy and stress are their means, and any pair of numbers is in the order of the terminations.", "The slab's atoms weren't shaken in DFT, so any distortion that orders the orbitals at the face may have been missed. In our tests with a U on six faces whose ions have a choice of orbitals, shaking lowered two surface energies, by 12 and 23%.", "The slab is bare and stoichiometric. A learned potential (PET-OMat) chose its cut and starting positions, from which r²SCAN relaxed it, with its middle held. A reconstruction may have been missed, and no other thickness was tried.", "The remaining notes are on the crystal's structure and ground state.", "Without a U, r²SCAN can turn an insulating oxide or halide with moments into a metal.", "r²SCAN can give a metal moments that are too large, or that the real one lacks, and can choose the wrong order."], "caution": "Some of these results are doubtful; see the notes after them.", "structure": {"cell": {"a": 10.249, "b": 11.905, "c": 10.278, "beta": 89.77}, "sites": [["Ba", "4g", 0, 0.245, 0], ["Ba", "4h", 0, 0.2385, 0.5], ["Ba", "4i", 0.0743, 0, 0.7535], ["Ba", "4i", 0.2427, 0, 0.427], ["Ba", "4i", 0.2485, 0, 0.0727], ["Ba", "4i", 0.4284, 0, 0.7604], ["V", "8j", 0.2492, 0.2499, 0.2529], ["O", "2a", 0, 0, 0], ["O", "2b", 0, 0.5, 0], ["O", "2c", 0, 0, 0.5], ["O", "8j", 0.1128, 0.1535, 0.2477], ["O", "8j", 0.1137, 0.3454, 0.7349], ["O", "8j", 0.2459, 0.3479, 0.3874], ["O", "8j", 0.2476, 0.3434, 0.114]], "relaxed_in": "r²SCAN", "starting_structure": "a calculated one from the Materials Project", "slab": {"atoms": 70, "thickness_A": 15.5, "surface_cell": {"a": 7.85, "b": 10.28, "gamma": 89.8}}}, "values": {"mean_surface_energy_J_per_m2": 0.61, "work_function_eV": [2.14, 2.23], "mean_tensile_surface_stress_averaged_over_directions_N_per_m": 0.1, "outer_atoms_move_out_from_slab_middle_A": [{"Ba": {"least": -0.4, "greatest": -0.11}, "O": -0.34}, {"Ba": -0.18}], "moment_within_spheres_of_topmost_atoms_μB": [{"V": 0.63}, {"V": 0.68}], "their_moment_within_spheres_in_the_crystal_μB": [{"V": 0.85}, {"V": 0.85}]}, "ground_state": {"method": "r²SCAN", "program": "dft", "energy_above_hull_meV_per_atom": 16, "magnetic_order": "ferromagnetic", "kind_of_order_is_decided_in_this_method": false}, "notes_on_the_results": {"notes": ["Those differ slightly, which adds to the error of any difference between the runs, and can by itself fail a check.", "Relaxed in a learned potential, the crystal itself gains a little by distorting, which may have lowered this surface energy by up to 0.04 J/m².", "In r²SCAN+U (U = 1 eV on V) the crystal is a metal. Here it's relaxed and cut without the U, which our slabs keep only for closed shells, or for magnets with a clear gap. The slab's d or f electrons may still have settled in other orbitals than the crystal's, which isn't checked directly.", "Another cut of this face gives 0.65 J/m², as the mean of its two sides.", "The remaining notes are on the crystal's structure and ground state.", "The magnetic order is undecided, since the lowest states are too close to rank with confidence."]}, "run_times": {"this_property": ["The learned potential PET-OMat, first guess at the structure, which DFT may not use (35 atoms): 10 s on 4 vCPUs (AMD EPYC).", "The learned potential PET-OMat, screening and relaxations of candidate slabs, 4 runs: from 1.8 min (at most 96 atoms, 1 face) to 5.8 min (at most 96 atoms, 7 faces) on 16 vCPUs, summing to 16 min.", "r²SCAN relaxation in a fixed cell (70 atoms, 15 k-points, spin-polarised, cell with vacuum, 9 steps): 21 s on one H100 GPU.", "r²SCAN relaxation in a fixed cell, 3 runs (spin-polarised, cell with vacuum): from 3.5 min (70 atoms, 16 k-points, 11 steps) to 27 min (70 atoms, 20 k-points, 11 steps) on 16 vCPUs, summing to 37 min.", "r²SCAN single point, 6 runs (spin-polarised): from 75 s (35 atoms, 49 k-points, cell with vacuum) to 7.4 min (70 atoms, 42 k-points, cell with vacuum) on 16 vCPUs, summing to 27 min.", "r²SCAN single point, 2 runs (35 atoms, spin-polarised): 14 s (378 k-points) and 15 s (385 k-points) on one H100 GPU.", "r²SCAN single point with band energies (70 atoms, 30 k-points, bands at 12 k-points, spin-polarised, cell with vacuum): 5.7 min on 16 vCPUs (AMD EPYC).", "r²SCAN relaxation in a fixed cell (70 atoms, 20 k-points, spin-polarised, cell with vacuum, 8 steps): 4.4 min on one H100 GPU.", "r²SCAN single point (70 atoms, 42 k-points, spin-polarised, cell with vacuum): 37 min on 32 vCPUs (Intel Xeon).", "Together these used 43 vCPU-hours and 5.2 min of an H100.", "These runs were for 5 cuts of its faces together."]}}